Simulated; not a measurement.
{"material": "amorphous Al₀.₆Y₀.₄O₁.₅ on GaAs", "family": "amorphous insulators on silicon, germanium and other cubic channels", "design": {"channel": "GaAs", "host": "Al", "guest": "Y", "share": 0.4, "nitrogen": 0}, "what": "one periodic stack of amorphous Al₀.₆Y₀.₄O₁.₅ and GaAs(001), with two interfaces", "formula": "Al35Ga48Y23As40O99", "method": "A stack is periodic, with two abrupt interfaces on GaAs(001), and has no native oxide, interlayer, hydrogen or fixed charge. Both of the channel's faces end in Ga. The insulator has just enough extra anions to take the electrons of the faces' cut bonds. The insulator was melted and quenched between the faces by the learned potential PET-MAD, with every mass set to 25 u, under restraints that keep the channel whole, its back bonds free of anions, the anions apart and the film unpolarised. Then r²SCAN relaxed it for up to about eight steps at one k-point, with the channel's inner planes held, and lined up the two sides by the potentials at their atoms. The insulator's edges are medians over 6 cells of the glass alone, which PET-MAD quenched and r²SCAN relaxed. They are from PBE0 with 1/ε∞ of exact exchange, in one snapshot of PET-MAD's zero-point and 300 K vibrations. The channel's edges are HSE06's at r²SCAN's lattice, with the valence edge raised as spin–orbit coupling raises r²SCAN's. The code is our DFT code, but for the channel's lattice and spin–orbit shift and the glass's ε∞, which are VASP's.", "check_against_measurements": {"summary": "This method failed its check, against internal photoemission from one group on 12 channels and photoemission from seven groups on silicon. Between channels, a change in the insulator's conduction edge over the channel's valence edge was 0.68 eV off (root mean square), where 0.5 was allowed and predicting no change gives 0.70. A change of insulator was 0.69 eV off for electrons, against 0.64, and 0.87 for holes, against 0.92. Without silica, both were about twice as far off as predicting no change. Against internal photoemission, the conduction edges of insulators other than silica lay 0.5 eV too low on silicon, on average, and 0.5 eV too high on germanium. Barriers for holes were 0.7 eV too high on average, and Al₂O₃'s and HfO₂'s on silicon 0.9 to 2.3 eV too high. Nine of the alloy channels weren't compared, SiGe among them. The channel's gap, which the barrier for electrons subtracts, is unchecked, as are the density, the permittivity and the bonds.", "properties": {}}, "caveats": ["The potential feels no long-range field, and it sets where the ions near the interface end up, and so the interface's dipole. Melting eight pairs again in r²SCAN moved their mean barriers by up to 0.7 eV, and the standard errors leave that out.", "A stack has a gap if r²SCAN gives it over 0.3 eV at its one k-point. The others are averaged in, and the mean is unsound if they are the majority.", "By our own rule, a cell is partly crystallised if its cations' strongest Bragg peak is over half a perfect crystal's. Glassy ones have 0.15 to 0.4 of it, and some lie between.", "The hybrid's gaps of these glasses can miss those of real films by about 2 eV either way. Silica's is 9.9 eV against a measured 8.9 (Afanas'ev and Stesmans, 2000)."], "against_photoemission": "This very pair wasn't compared. In the check's Al₂O₃ on GaAs, the insulator's conduction edge over the channel's valence edge is 0.12 eV below one group's measured value, and the barrier for holes is 1.19 eV above what follows from that group's gap of the insulator. This design may miss by another amount.", "this_stack": {"electron_barrier_ev": 1.798, "hole_barrier_ev": 3.606, "r2scan_gap_at_one_k_point_ev": 1.629}, "mean_of_all_stacks": {"electron_barrier_ev": 2.099, "hole_barrier_ev": 3.305, "percent_with_a_gap": 100.0}, "partly_crystallised": false, "strongest_bragg_peak_of_the_cations": 0.231, "mean_atom_of_the_channel_faces": {"bonds_to_insulator_anions": 2.062, "bonds_to_insulator_cations": 0.062, "bonds_along_the_face": 0.0, "share_with_under_four_bonds": 0.062}, "largest_force_left_ev_angstrom": 0.209, "quench_ps": 13.8, "structure_from_learned_potential": {"lattice_angstrom": [[11.336, 0.0, 0.0], [0.0, 11.336, 0.0], [0.0, 0.0, 32.8]], "sites_fractional": [["Ga", 0.9402, 0.9923, 0.4365], ["Ga", 0.2496, 0.2313, 0.4335], ["Ga", 0.0456, 0.5298, 0.431], ["Ga", 0.2386, 0.7688, 0.4359], ["Ga", 0.5473, 0.0049, 0.4281], ["Ga", 0.7177, 0.2436, 0.4312], ["Ga", 0.528, 0.5571, 0.4379], ["Ga", 0.7588, 0.7506, 0.4262], ["As", 0.1437, 0.3783, 0.3901], ["As", 0.3875, 0.1194, 0.3916], ["As", 0.1108, 0.893, 0.394], ["As", 0.3797, 0.6492, 0.3922], ["As", 0.6126, 0.3915, 0.3926], ["As", 0.8671, 0.1389, 0.3882], ["As", 0.6413, 0.8735, 0.3819], ["As", 0.8905, 0.6224, 0.3882], ["Ga", 0.0076, 0.2572, 0.3466], ["Ga", 0.2505, 0.0031, 0.3482], ["Ga", 0.0065, 0.7571, 0.3465], ["Ga", 0.2612, 0.5099, 0.3471], ["Ga", 0.4986, 0.2545, 0.3472], ["Ga", 0.7583, 0.0076, 0.3427], ["Ga", 0.5016, 0.7547, 0.3441], ["Ga", 0.7526, 0.4997, 0.3471], ["As", 0.125, 0.125, 0.3024], ["As", 0.375, 0.375, 0.3024], ["As", 0.125, 0.625, 0.3024], ["As", 0.375, 0.875, 0.3024], ["As", 0.625, 0.125, 0.3024], ["As", 0.875, 0.375, 0.3024], ["As", 0.625, 0.625, 0.3024], ["As", 0.875, 0.875, 0.3024], ["Ga", 0.0, 0.0, 0.2592], ["Ga", 0.25, 0.25, 0.2592], ["Ga", 0.0, 0.5, 0.2592], ["Ga", 0.25, 0.75, 0.2592], ["Ga", 0.5, 0.0, 0.2592], ["Ga", 0.75, 0.25, 0.2592], ["Ga", 0.5, 0.5, 0.2592], ["Ga", 0.75, 0.75, 0.2592], ["As", 0.125, 0.375, 0.216], ["As", 0.375, 0.125, 0.216], ["As", 0.125, 0.875, 0.216], ["As", 0.375, 0.625, 0.216], ["As", 0.625, 0.375, 0.216], ["As", 0.875, 0.125, 0.216], ["As", 0.625, 0.875, 0.216], ["As", 0.875, 0.625, 0.216], ["Ga", 0.0, 0.25, 0.1728], ["Ga", 0.25, 0.0, 0.1728], ["Ga", 0.0, 0.75, 0.1728], ["Ga", 0.25, 0.5, 0.1728], ["Ga", 0.5, 0.25, 0.1728], ["Ga", 0.75, 0.0, 0.1728], ["Ga", 0.5, 0.75, 0.1728], ["Ga", 0.75, 0.5, 0.1728], ["As", 0.125, 0.125, 0.1296], ["As", 0.375, 0.375, 0.1296], ["As", 0.125, 0.625, 0.1296], ["As", 0.375, 0.875, 0.1296], ["As", 0.625, 0.125, 0.1296], ["As", 0.875, 0.375, 0.1296], ["As", 0.625, 0.625, 0.1296], ["As", 0.875, 0.875, 0.1296], ["Ga", 0.9971, 0.9984, 0.0847], ["Ga", 0.2503, 0.2535, 0.0876], ["Ga", 0.9972, 0.5061, 0.0855], ["Ga", 0.2494, 0.7469, 0.0854], ["Ga", 0.5076, 0.9962, 0.0873], ["Ga", 0.7511, 0.2496, 0.0852], ["Ga", 0.5039, 0.5024, 0.0861], ["Ga", 0.7396, 0.7574, 0.0848], ["As", 0.127, 0.3829, 0.0446], ["As", 0.3866, 0.1321, 0.0485], ["As", 0.1166, 0.8658, 0.0399], ["As", 0.3873, 0.6367, 0.0423], ["As", 0.6202, 0.3688, 0.0412], ["As", 0.8821, 0.1309, 0.0387], ["As", 0.6343, 0.8934, 0.0407], ["As", 0.8714, 0.6362, 0.0382], ["Ga", 0.0478, 0.2247, 0.0012], ["Ga", 0.254, 0.0063, 0.0119], ["Ga", 0.9648, 0.7817, 0.9893], ["Ga", 0.2717, 0.4932, 0.0053], ["Ga", 0.4707, 0.2626, 0.9936], ["Ga", 0.7732, 0.0312, 0.9838], ["Ga", 0.4816, 0.798, 0.9984], ["Ga", 0.7733, 0.4729, 0.0044], ["O", 0.8414, 0.4289, 0.9591], ["Y", 0.9759, 0.2617, 0.4845], ["O", 0.9913, 0.9674, 0.6802], ["O", 0.1082, 0.5562, 0.6928], ["Al", 0.1004, 0.0781, 0.6874], ["Al", 0.7724, 0.9343, 0.8494], ["O", 0.1419, 0.6444, 0.4549], ["O", 0.4982, 0.4065, 0.6232], ["O", 0.2609, 0.0367, 0.9032], ["Y", 0.1354, 0.0296, 0.5103], ["O", 0.4123, 0.3362, 0.7668], ["Y", 0.0003, 0.6781, 0.7314], ["O", 0.8502, 0.916, 0.624], ["O", 0.1637, 0.0516, 0.7354], ["O", 0.7198, 0.4113, 0.7971], ["Al", 0.4681, 0.9255, 0.5991], ["O", 0.3454, 0.3604, 0.9817], ["Al", 0.2103, 0.5208, 0.9116], ["Al", 0.973, 0.8364, 0.6452], ["Al", 0.6061, 0.8787, 0.9257], ["O", 0.9687, 0.4067, 0.5959], ["Al", 0.0425, 0.8285, 0.8255], ["O", 0.0424, 0.6782, 0.8425], ["O", 0.1227, 0.184, 0.8605], ["Y", 0.5653, 0.2216, 0.5986], ["O", 0.3251, 0.8663, 0.61], ["Al", 0.6661, 0.792, 0.7838], ["O", 0.8255, 0.3385, 0.7194], ["O", 0.2227, 0.5882, 0.783], ["O", 0.2189, 0.7677, 0.7159], ["Al", 0.975, 0.6316, 0.8914], ["Al", 0.8332, 0.3562, 0.5792], ["Y", 0.631, 0.0877, 0.7189], ["O", 0.2888, 0.6853, 0.5556], ["O", 0.0987, 0.4291, 0.8305], ["O", 0.9516, 0.2937, 0.7943], ["Al", 0.8999, 0.8822, 0.9131], ["Al", 0.0926, 0.4915, 0.5883], ["O", 0.0374, 0.8632, 0.5182], ["O", 0.9595, 0.5309, 0.7695], ["O", 0.4218, 0.1498, 0.9469], ["O", 0.7939, 0.7245, 0.76], ["O", 0.4643, 0.9024, 0.5462], ["O", 0.3618, 0.9149, 0.9777], ["Al", 0.8021, 0.3023, 0.7702], ["Y", 0.3644, 0.9359, 0.8389], ["O", 0.8826, 0.2289, 0.5536], ["O", 0.7525, 0.4667, 0.5553], ["O", 0.9773, 0.7506, 0.9274], ["Al", 0.8731, 0.1441, 0.8964], ["O", 0.0569, 0.832, 0.7722], ["Y", 0.3407, 0.1516, 0.7571], ["O", 0.5148, 0.6047, 0.5738], ["O", 0.4555, 0.5581, 0.4861], ["O", 0.2513, 0.6092, 0.8717], ["O", 0.1882, 0.3978, 0.6166], ["O", 0.0592, 0.2122, 0.6653], ["O", 0.0538, 0.5108, 0.914], ["Y", 0.4532, 0.4803, 0.9291], ["Al", 0.3164, 0.4677, 0.7647], ["O", 0.1233, 0.151, 0.4545], ["O", 0.6264, 0.5676, 0.6749], ["Y", 0.5417, 0.3793, 0.818], ["O", 0.7895, 0.1359, 0.6746], ["Y", 0.8096, 0.5755, 0.813], ["Y", 0.6069, 0.1716, 0.9176], ["O", 0.1683, 0.1207, 0.9837], ["Al", 0.2324, 0.348, 0.5227], ["O", 0.6056, 0.8667, 0.6144], ["O", 0.6285, 0.0032, 0.9577], ["O", 0.2967, 0.3923, 0.902], ["O", 0.6479, 0.6871, 0.8231], ["Y", 0.1073, 0.6802, 0.5204], ["O", 0.4483, 0.0779, 0.6209], ["O", 0.1194, 0.2455, 0.5304], ["Y", 0.4944, 0.4178, 0.6901], ["O", 0.2738, 0.8492, 0.4865], ["O", 0.4896, 0.9519, 0.8971], ["Al", 0.1802, 0.8976, 0.7473], ["Al", 0.5047, 0.6332, 0.8354], ["Al", 0.0262, 0.294, 0.8436], ["O", 0.979, 0.0249, 0.9021], ["Y", 0.7378, 0.1117, 0.519], ["O", 0.2933, 0.6307, 0.6384], ["O", 0.7314, 0.9297, 0.7025], ["O", 0.6048, 0.2627, 0.6877], ["O", 0.7433, 0.3376, 0.6237], ["Al", 0.7271, 0.9342, 0.5901], ["O", 0.4489, 0.5494, 0.7922], ["O", 0.6739, 0.6356, 0.4561], ["O", 0.3378, 0.0854, 0.5078], ["O", 0.548, 0.7536, 0.9494], ["O", 0.8481, 0.8612, 0.4568], ["O", 0.1816, 0.3687, 0.7522], ["O", 0.7839, 0.3011, 0.4787], ["Al", 0.2249, 0.729, 0.6037], ["Y", 0.801, 0.5227, 0.4942], ["O", 0.7687, 0.0883, 0.8587], ["O", 0.9303, 0.0677, 0.4878], ["O", 0.3467, 0.5402, 0.7155], ["O", 0.9199, 0.2915, 0.8836], ["Y", 0.0591, 0.2231, 0.5941], ["O", 0.1747, 0.4807, 0.5404], ["O", 0.1143, 0.8362, 0.6251], ["O", 0.9026, 0.7337, 0.6766], ["Al", 0.3685, 0.1206, 0.6654], ["O", 0.5005, 0.9014, 0.4665], ["Al", 0.6257, 0.1081, 0.8182], ["O", 0.3087, 0.9071, 0.7758], ["Y", 0.2399, 0.2333, 0.9307], ["O", 0.7937, 0.1515, 0.9412], ["Al", 0.1621, 0.5781, 0.8313], ["O", 0.524, 0.5138, 0.8688], ["O", 0.3206, 0.3057, 0.4791], ["O", 0.1524, 0.922, 0.8447], ["O", 0.978, 0.4577, 0.476], ["O", 0.8741, 0.9065, 0.9674], ["O", 0.5792, 0.2205, 0.8539], ["O", 0.6915, 0.0847, 0.585], ["O", 0.6754, 0.9361, 0.8082], ["O", 0.0561, 0.2948, 0.9498], ["O", 0.8964, 0.6774, 0.5135], ["O", 0.3341, 0.2657, 0.6833], ["Al", 0.8851, 0.8335, 0.5103], ["Y", 0.1628, 0.3672, 0.6824], ["Al", 0.9527, 0.3915, 0.9267], ["Al", 0.8372, 0.9955, 0.6716], ["O", 0.7418, 0.8739, 0.8983], ["O", 0.5619, 0.3329, 0.9489], ["Al", 0.7582, 0.2859, 0.6757], ["O", 0.2297, 0.0485, 0.6577], ["O", 0.5622, 0.7796, 0.7445], ["O", 0.5593, 0.2075, 0.5318], ["Y", 0.3826, 0.727, 0.7625], ["Al", 0.0514, 0.4117, 0.7776], ["Y", 0.4579, 0.7087, 0.5241], ["Al", 0.4141, 0.2208, 0.5154], ["Y", 0.7046, 0.7374, 0.6976], ["O", 0.8523, 0.5601, 0.875], ["O", 0.424, 0.763, 0.8288], ["Y", 0.6457, 0.5294, 0.6097], ["O", 0.91, 0.8669, 0.8504], ["O", 0.7785, 0.9097, 0.5397], ["O", 0.1384, 0.0498, 0.5787], ["Y", 0.356, 0.4969, 0.587], ["O", 0.2782, 0.5717, 0.9558], ["O", 0.4726, 0.0779, 0.8018], ["O", 0.0876, 0.6432, 0.5895], ["Al", 0.2043, 0.9607, 0.6149], ["Al", 0.2412, 0.6319, 0.6882], ["O", 0.7004, 0.1767, 0.7759], ["Al", 0.1215, 0.0374, 0.8779], ["O", 0.6463, 0.1112, 0.4543], ["Al", 0.3857, 0.0025, 0.9341], ["Al", 0.396, 0.9457, 0.5009], ["O", 0.356, 0.3154, 0.5548], ["O", 0.4407, 0.0693, 0.7097]]}, "structure_after_r2scan": {"lattice_angstrom": [[11.336, 0.0, 0.0], [0.0, 11.336, 0.0], [0.0, 0.0, 32.8]], "sites_fractional": [["Ga", 0.9331, 0.9857, 0.4364], ["Ga", 0.2282, 0.2217, 0.4341], ["Ga", 0.0352, 0.5191, 0.4333], ["Ga", 0.2381, 0.7491, 0.435], ["Ga", 0.5436, 0.0186, 0.4286], ["Ga", 0.7221, 0.2541, 0.4249], ["Ga", 0.5221, 0.5481, 0.4358], ["Ga", 0.7512, 0.7436, 0.4251], ["As", 0.1353, 0.3738, 0.3906], ["As", 0.3773, 0.119, 0.3928], ["As", 0.1087, 0.8845, 0.3962], ["As", 0.3755, 0.6389, 0.39], ["As", 0.6069, 0.3922, 0.3883], ["As", 0.8686, 0.1339, 0.3869], ["As", 0.6291, 0.8728, 0.3842], ["As", 0.8873, 0.6182, 0.3883], ["Ga", 0.0052, 0.2535, 0.3461], ["Ga", 0.2457, 0.9973, 0.3488], ["Ga", 0.0044, 0.7536, 0.347], ["Ga", 0.2565, 0.5038, 0.3468], ["Ga", 0.4939, 0.2501, 0.3467], ["Ga", 0.7523, 0.0024, 0.3437], ["Ga", 0.4981, 0.7514, 0.344], ["Ga", 0.7511, 0.4993, 0.3461], ["As", 0.125, 0.125, 0.3024], ["As", 0.375, 0.375, 0.3024], ["As", 0.125, 0.625, 0.3024], ["As", 0.375, 0.875, 0.3024], ["As", 0.625, 0.125, 0.3024], ["As", 0.875, 0.375, 0.3024], ["As", 0.625, 0.625, 0.3024], ["As", 0.875, 0.875, 0.3024], ["Ga", 0.0, 0.0, 0.2592], ["Ga", 0.25, 0.25, 0.2592], ["Ga", 0.0, 0.5, 0.2592], ["Ga", 0.25, 0.75, 0.2592], ["Ga", 0.5, 0.0, 0.2592], ["Ga", 0.75, 0.25, 0.2592], ["Ga", 0.5, 0.5, 0.2592], ["Ga", 0.75, 0.75, 0.2592], ["As", 0.125, 0.375, 0.216], ["As", 0.375, 0.125, 0.216], ["As", 0.125, 0.875, 0.216], ["As", 0.375, 0.625, 0.216], ["As", 0.625, 0.375, 0.216], ["As", 0.875, 0.125, 0.216], ["As", 0.625, 0.875, 0.216], ["As", 0.875, 0.625, 0.216], ["Ga", 0.0, 0.25, 0.1728], ["Ga", 0.25, 0.0, 0.1728], ["Ga", 0.0, 0.75, 0.1728], ["Ga", 0.25, 0.5, 0.1728], ["Ga", 0.5, 0.25, 0.1728], ["Ga", 0.75, 0.0, 0.1728], ["Ga", 0.5, 0.75, 0.1728], ["Ga", 0.75, 0.5, 0.1728], ["As", 0.125, 0.125, 0.1296], ["As", 0.375, 0.375, 0.1296], ["As", 0.125, 0.625, 0.1296], ["As", 0.375, 0.875, 0.1296], ["As", 0.625, 0.125, 0.1296], ["As", 0.875, 0.375, 0.1296], ["As", 0.625, 0.625, 0.1296], ["As", 0.875, 0.875, 0.1296], ["Ga", 0.9963, 0.9968, 0.0848], ["Ga", 0.252, 0.2506, 0.0876], ["Ga", 0.999, 0.5019, 0.086], ["Ga", 0.2487, 0.7448, 0.0857], ["Ga", 0.5092, 0.9941, 0.0876], ["Ga", 0.7529, 0.2466, 0.0851], ["Ga", 0.5047, 0.4996, 0.0862], ["Ga", 0.7432, 0.7539, 0.085], ["As", 0.1223, 0.3722, 0.0447], ["As", 0.383, 0.1217, 0.0483], ["As", 0.1091, 0.8555, 0.0407], ["As", 0.3805, 0.6264, 0.0425], ["As", 0.6144, 0.3606, 0.0415], ["As", 0.8748, 0.1196, 0.0386], ["As", 0.6281, 0.8819, 0.0404], ["As", 0.8694, 0.6249, 0.0393], ["Ga", 0.0425, 0.2095, 0.0028], ["Ga", 0.2495, 0.9912, 0.0133], ["Ga", 0.9579, 0.7653, 0.99], ["Ga", 0.2669, 0.4784, 0.0052], ["Ga", 0.4664, 0.2451, 0.9932], ["Ga", 0.7556, 0.0055, 0.9863], ["Ga", 0.4723, 0.7816, 0.999], ["Ga", 0.7682, 0.4623, 0.0058], ["O", 0.8387, 0.4137, 0.9617], ["Y", 0.9494, 0.2483, 0.4878], ["O", 0.965, 0.9357, 0.6804], ["O", 0.0812, 0.5245, 0.6947], ["Al", 0.0747, 0.0454, 0.6874], ["Al", 0.7595, 0.9133, 0.8509], ["O", 0.1391, 0.6312, 0.456], ["O", 0.4722, 0.3747, 0.6258], ["O", 0.2476, 0.0127, 0.9039], ["Y", 0.114, 0.0161, 0.5117], ["O", 0.3886, 0.3075, 0.7663], ["Y", 0.9756, 0.6498, 0.733], ["O", 0.8247, 0.8835, 0.6242], ["O", 0.1391, 0.0215, 0.7353], ["O", 0.6958, 0.3803, 0.7965], ["Al", 0.4462, 0.8916, 0.6005], ["O", 0.3422, 0.3451, 0.9822], ["Al", 0.2004, 0.4965, 0.9115], ["Al", 0.9469, 0.8039, 0.6454], ["Al", 0.5925, 0.8538, 0.9253], ["O", 0.9407, 0.3765, 0.598], ["Al", 0.0273, 0.8034, 0.8268], ["O", 0.0317, 0.6548, 0.8446], ["O", 0.1056, 0.157, 0.86], ["Y", 0.5432, 0.1902, 0.5974], ["O", 0.3, 0.8366, 0.6095], ["Al", 0.644, 0.7654, 0.7856], ["O", 0.8078, 0.3027, 0.7194], ["O", 0.1994, 0.5599, 0.7828], ["O", 0.1933, 0.7384, 0.716], ["Al", 0.9599, 0.6095, 0.8924], ["Al", 0.8037, 0.3355, 0.5792], ["Y", 0.6056, 0.0572, 0.7191], ["O", 0.2476, 0.6631, 0.5539], ["O", 0.0786, 0.4029, 0.8314], ["O", 0.9292, 0.2668, 0.7961], ["Al", 0.8861, 0.8589, 0.9145], ["Al", 0.0652, 0.4611, 0.5923], ["O", 0.0316, 0.8387, 0.5151], ["O", 0.9347, 0.5037, 0.7715], ["O", 0.4121, 0.1275, 0.9458], ["O", 0.771, 0.6967, 0.7615], ["O", 0.4492, 0.8664, 0.5478], ["O", 0.3537, 0.8975, 0.9786], ["Al", 0.7811, 0.2711, 0.7706], ["Y", 0.3465, 0.9082, 0.8387], ["O", 0.8503, 0.2123, 0.5511], ["O", 0.7287, 0.4528, 0.5569], ["O", 0.9655, 0.7285, 0.9285], ["Al", 0.8629, 0.1195, 0.8999], ["O", 0.0359, 0.8038, 0.7734], ["Y", 0.3162, 0.1212, 0.7556], ["O", 0.4764, 0.573, 0.5763], ["O", 0.4581, 0.5363, 0.4851], ["O", 0.2437, 0.5778, 0.87], ["O", 0.1602, 0.3662, 0.6202], ["O", 0.0301, 0.1789, 0.666], ["O", 0.043, 0.4892, 0.9135], ["Y", 0.4439, 0.4572, 0.9295], ["Al", 0.2923, 0.4393, 0.7647], ["O", 0.1013, 0.143, 0.4557], ["O", 0.5992, 0.5392, 0.6765], ["Y", 0.5179, 0.3472, 0.8178], ["O", 0.7591, 0.1044, 0.6714], ["Y", 0.7835, 0.5457, 0.8144], ["Y", 0.5981, 0.1468, 0.917], ["O", 0.1628, 0.1057, 0.9859], ["Al", 0.2086, 0.3174, 0.5268], ["O", 0.5841, 0.8314, 0.6156], ["O", 0.6134, 0.9797, 0.9563], ["O", 0.2856, 0.3673, 0.9026], ["O", 0.6231, 0.6579, 0.8236], ["Y", 0.0695, 0.6353, 0.52], ["O", 0.4256, 0.0463, 0.6212], ["O", 0.0933, 0.2184, 0.5339], ["Y", 0.4717, 0.3882, 0.6923], ["O", 0.3209, 0.8147, 0.4789], ["O", 0.4743, 0.9231, 0.896], ["Al", 0.1573, 0.8684, 0.7477], ["Al", 0.4795, 0.6029, 0.8349], ["Al", 0.0077, 0.2671, 0.8449], ["O", 0.968, 0.9999, 0.9044], ["Y", 0.6949, 0.0629, 0.514], ["O", 0.2604, 0.6025, 0.6382], ["O", 0.7075, 0.9006, 0.7032], ["O", 0.5834, 0.2359, 0.6911], ["O", 0.7148, 0.3096, 0.6239], ["Al", 0.7029, 0.9007, 0.5895], ["O", 0.4253, 0.5199, 0.7914], ["O", 0.6655, 0.6268, 0.4526], ["O", 0.3164, 0.0573, 0.5101], ["O", 0.5373, 0.7306, 0.9507], ["O", 0.8381, 0.854, 0.4559], ["O", 0.1574, 0.3399, 0.7536], ["O", 0.78, 0.3247, 0.471], ["Al", 0.1912, 0.6996, 0.6029], ["Y", 0.7768, 0.5109, 0.4944], ["O", 0.7589, 0.0653, 0.862], ["O", 0.9121, 0.0518, 0.4889], ["O", 0.3207, 0.5105, 0.715], ["O", 0.9071, 0.2678, 0.8864], ["Y", 0.0217, 0.1914, 0.5957], ["O", 0.154, 0.4494, 0.5455], ["O", 0.0871, 0.8087, 0.6244], ["O", 0.8775, 0.7027, 0.6777], ["Al", 0.3429, 0.0879, 0.6652], ["O", 0.5383, 0.9596, 0.4805], ["Al", 0.6018, 0.0768, 0.8169], ["O", 0.2868, 0.8794, 0.7755], ["Y", 0.2319, 0.2093, 0.9317], ["O", 0.7817, 0.1274, 0.9442], ["Al", 0.1451, 0.5506, 0.832], ["O", 0.5063, 0.4829, 0.8675], ["O", 0.2961, 0.2835, 0.4826], ["O", 0.1382, 0.8971, 0.8454], ["O", 0.976, 0.4599, 0.4826], ["O", 0.8611, 0.8846, 0.9688], ["O", 0.5582, 0.1871, 0.8529], ["O", 0.6595, 0.048, 0.5826], ["O", 0.6563, 0.9104, 0.811], ["O", 0.0504, 0.2755, 0.9509], ["O", 0.8733, 0.6654, 0.5127], ["O", 0.3051, 0.2299, 0.6854], ["Al", 0.8758, 0.8201, 0.5089], ["Y", 0.1333, 0.3331, 0.6847], ["Al", 0.9455, 0.3695, 0.9285], ["Al", 0.8114, 0.9648, 0.6713], ["O", 0.7292, 0.8479, 0.899], ["O", 0.5549, 0.3097, 0.948], ["Al", 0.7344, 0.2555, 0.6759], ["O", 0.2044, 0.0164, 0.658], ["O", 0.5404, 0.7529, 0.7461], ["O", 0.5371, 0.1836, 0.5308], ["Y", 0.3597, 0.6992, 0.7621], ["Al", 0.0284, 0.3858, 0.7792], ["Y", 0.4166, 0.6774, 0.525], ["Al", 0.3908, 0.1956, 0.5163], ["Y", 0.6809, 0.708, 0.6993], ["O", 0.8353, 0.5429, 0.8754], ["O", 0.4019, 0.7346, 0.8276], ["Y", 0.6142, 0.5044, 0.6107], ["O", 0.8963, 0.8446, 0.8513], ["O", 0.7633, 0.8824, 0.5397], ["O", 0.1099, 0.0235, 0.5801], ["Y", 0.3273, 0.4619, 0.5917], ["O", 0.2709, 0.5514, 0.9547], ["O", 0.4523, 0.0483, 0.7993], ["O", 0.0531, 0.6121, 0.5914], ["Al", 0.1797, 0.9315, 0.6145], ["Al", 0.2129, 0.6014, 0.6886], ["O", 0.6821, 0.1438, 0.7759], ["Al", 0.1082, 0.0125, 0.8789], ["O", 0.6539, 0.1243, 0.4474], ["Al", 0.3757, 0.9799, 0.9337], ["Al", 0.4027, 0.9308, 0.5024], ["O", 0.3333, 0.2822, 0.5579], ["O", 0.4173, 0.0367, 0.7089]]}, "definitions": "The barrier for holes is the channel's valence edge less the insulator's, and that for electrons is the insulator's conduction edge less the channel's. By our own rule, the glass's valence edge passes over one filled level for every 20 anions, which in oxides usually puts it 0.2 to 0.7 eV under the highest, and with nitrogen can put it further. Its conduction edge passes over up to as many empty levels that are spread over fewer than ten atoms.", "run_times": ["r²SCAN and HSE06 on the channel's crystal in our DFT code (8 atoms): 46 s on 16 vCPUs (Intel Xeon).", "melt, quench and vibrations of the glass with PET-MAD, 6 runs (110 atoms): 780 to 2,327 s each on 4 vCPUs (AMD EPYC, Intel Xeon).", "r²SCAN relaxation of the glass in our DFT code, 6 runs (110 atoms): 88 to 298 s each on 16 vCPUs (AMD EPYC, Intel Xeon).", "levels of the glass in our DFT code, once with HSE06 and twice with dielectric-dependent PBE0, 6 runs (110 atoms): 151 to 569 s each on 16 vCPUs (AMD EPYC).", "melt and quench of the insulator on the channel with PET-MAD, 10 runs (245 atoms): 569 to 1,278 s each on 16 vCPUs (AMD EPYC, Intel Xeon).", "r²SCAN relaxation of the stack in our DFT code, 10 runs (245 atoms): 190 to 806 s each on 16 vCPUs (AMD EPYC, Intel Xeon)."]}